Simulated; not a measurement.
{"formula": "Zr4Pt", "space_group": "I4/m", "property": "electric field gradients and quadrupole couplings", "method": {"name": "r²SCAN", "program": "dft", "known_error": "These runs use's own PAW data, which differ from the ground state's."}, "notes": ["The gradients are for atoms at rest. Vzz is the tensor's principal value of largest size. A coupling is the size of eQVzz/h, for the isotope's tabulated quadrupole moment Q (Stone, IAEA, INDC(NDS)-0833, 2021).", "Spin–orbit coupling is left out, which can move the gradients at and beside Pt. In our tests it moved some heavy elements' by next to nothing, and Bi's in Bi₂Se₃ by over half.", "We haven't compared a gradient at Pt with measurement, so the known error doesn't cover it."], "caution": "Some of these results are doubtful; see the notes after them.", "structure": {"cell": {"a": 7.856, "c": 3.413}, "sites": [["Zr", "8h", 0.2157, 0.4121, 0], ["Pt", "2a", 0, 0, 0]], "relaxed_in": "r²SCAN", "starting_structure": "a calculated one from the Alexandria database"}, "values": {"sites": {"Zr": {"Vzz_1e21_V_per_m2": 5.32, "asymmetry": 0.06, "isotope": "91Zr", "quadrupole_coupling_size_MHz": 22.6, "highest_NQR_line_MHz": 6.79}, "Pt": {"Vzz_1e21_V_per_m2": 12.8, "asymmetry": 0.0, "Vzz_axis": "along c"}}}, "ground_state": {"method": "r²SCAN", "program": "dft", "energy_above_hull_meV_per_atom": 65, "magnetic_order": "none"}, "notes_on_the_results": {"notes": ["By Löwdin's projections in the DFT code, Pt's d orbitals hold 8.90 electrons, and dxy + dx²−y² − (dxz + dyz)/2 − dz² is −0.07, with z along the axis of Vzz. These counts move charge from anions to cations, so they compare only between sites with like neighbours, and to about 0.03 electron. A positive imbalance makes Vzz more positive, but uneven p orbitals, which aren't counted, often outweigh it.", "The gradient at Pt is what is left of large parts that cancel.", "At Zr, a coarser mesh of k-points may change the gradient by up to a quarter, or by 0.04 × 10²¹ V/m² where it is small.", "The remaining notes are on the crystal's structure and ground state.", "Learned potentials relaxed some other structures of this formula and put them higher, and DFT didn't calculate them, so one may still be lower."]}, "run_times": {"this_property": ["r²SCAN single point with electric field gradients (5 atoms, 3,993 k-points): 55 s on 4 vCPUs (Intel Xeon).", "r²SCAN single point with electric field gradients on a coarser k-mesh as a check (5 atoms, 2,187 k-points): 66 s on 4 vCPUs (Intel Xeon).", "r²SCAN single point (5 atoms, 1,029 k-points): 14 s on 4 vCPUs (AMD EPYC).", "Together these used 9.0 vCPU-minutes."]}}